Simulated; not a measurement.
{"formula": "Ni2MnIrO8", "space_group": "Cmmm", "property": "magnetocrystalline anisotropy and orbital moments", "method": {"name": "r²SCAN with spin–orbit coupling, by second variation with a local stand-in for r²SCAN's exchange–correlation kernel in the spins' response", "program": "dft", "known_error": "On 20 ferromagnetic metals in our tests, given their measured structures and orders, it had the measured easy direction for 15 and the anisotropy constant within a factor of two for 10, but another order can reverse its sign."}, "notes": ["The finest k-mesh has 3,360 points, with 76 empty bands and a smearing of 0.1 eV.", "An element's sites are numbered as they come in the structure.", "The remaining notes are on the crystal's structure and ground state.", "r²SCAN+U can choose the wrong magnetic order, or give one to a crystal that really has none."], "caution": "The crystal's structure or ground state is in some doubt; see the notes after the results.", "structure": {"cell": {"a": 6.232, "b": 6.453, "c": 5.949}, "sites": [["Ni", "4k", 0, 0, 0.2443], ["Mn", "2b", 0.5, 0, 0], ["Ir", "2c", 0.5, 0, 0.5], ["O", "4g", 0.2068, 0, 0], ["O", "4h", 0.2052, 0, 0.5], ["O", "8n", 0, 0.3114, 0.2464]], "relaxed_in": "r²SCAN+U (U = 2.4 eV on Ni and 1.7 eV on Mn)", "starting_structure": "a calculated one from the Alexandria database"}, "values": {"anisotropy_constant_MJ_per_m3": null}, "ground_state": {"method": "r²SCAN+U", "program": "dft", "energy_above_hull_meV_per_atom": 98, "magnetic_order": "ferrimagnetic"}, "notes_on_the_results": {"notes": ["None of the figures below is given as a value, since it is an oxide or a halide that comes out as a metal, which is often false and then spoils the anisotropy.", "Spin–orbit coupling is added to the collinear state by second variation. In r²SCAN the spin moments within atomic spheres are Ni 1.51, Mn −2.16, Ir −0.08, O1 0.27, O3 0.10 μB. This calculation leaves out the U, so its moments and gap differ from the ground state's. The net spin moment gives μ₀M = 0.13 T. The magnetic atoms are taken to be those of Ni and Mn.", "The easiest direction comes out as c. Spins along b cost 1.19 meV per magnetic atom more, and along a, the hardest, 1.36. The barrier between the first two is K = 4.77 MJ/m³, to within about 0.38 from the k-points and their smearing.", "Orbital moments within atomic spheres, in second variation, with the spins along c and then along b, and positive where parallel to the atom's spin: Ni 0.096 and 0.083; Mn −0.022 and −0.022; Ir 0.048 and −0.006; O1 0.000 and −0.002; O2 0.004 and 0.008; O3 −0.001 and 0.003 μB.", "In the calculated order, spins are parallel out to 3.04 Å, and opposed in all of the Mn–Ni pairs at 3.44 Å and in all at 3.54 Å. The real crystal's pattern can be another.", "The remaining notes are on the crystal's structure and ground state.", "Against the structure on which the magnetic orders were first compared, the lowest one's relaxation shifts atoms by up to 0.06 Å.", "The crystal comes out as a metal with its U, which suits insulators: a U favours moments, and an order of charges or orbitals that would open a gap can be missed."]}, "run_times": {"this_property": ["r²SCAN single point with force-theorem magnetic anisotropy, 2 runs (12 atoms, 420 k-points, spin-polarised): 41 s and 2.2 min (3,360-point k-mesh for the non-self-consistent bands) on 16 vCPUs (AMD EPYC).", "pymatgen, Ewald sums of magnetic dipoles: 1 s on 4 vCPUs (AMD EPYC).", "Together these used 46 vCPU-minutes."]}}